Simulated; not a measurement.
{"material": "amorphous Sn₅₉Al₂₇In₁₄ oxide", "family": "amorphous oxide semiconductors", "design": {"base": "Sn", "second": "Al", "second_percent": 27, "third": "In", "third_percent": 14, "fourth": null, "fourth_percent": 0}, "nominal_atomic_percent": {"Al": 9.66, "In": 5.01, "O": 64.22, "Sn": 21.11}, "method": "One cell of this glass, which learned potentials quenched from the melt and DFT then relaxed. One cell's values scatter about the glass's. Springs kept the hot anions from pairing. So fast a quench leaves more disorder than a real glass has, and the composition may really crystallise or unmix. VASP then calculated the cells in r²SCAN+rVV10 at one k-point, without spin. A cell counts as relaxed if no force is over 0.15 eV/Å. A learned potential proposes how the ions follow a strain or a field, and directions in which it slides are pinned. That can leave one cell's modulus a fifth too high. The moduli are Voigt's averages, an upper bound. Neighbours are counted within 1.32 times the cation's usual distance to its three nearest anions, and their means are over the cations. The mean bond length averages each kind of bond's median. The formation energy is from the elements' crystals and molecules, whose runs had their own cutoff and k-meshes, with no correction. The electrons' responses are plain r²SCAN's. ε∞ is from our DFT code, by perturbation theory on a 3×3×3 mesh, with the cells as VASP had relaxed them. The ions' part of κ is VASP's, with Born charges from a finite field at one k-point. The spectrum is VASP's, of independent electrons on a 3×3×3 mesh, with the empty bands raised by HSE06's shift. Tauc's line is fitted where α is 30,000 to 200,000 per cm, and no gap is given where it ends well below the cells' lowest transitions. The index is at 633 nm, from our DFT code's ε∞, with that spectrum's dispersion.", "check_against_measurements": {"summary": "Against measurements on dense films and bulk glasses of oxides and oxynitrides, this method's mean error, and its root-mean-square error in a change, were: density 1% low and 5% (45 cases); Young's modulus 18% low and 21% (29 cases); index 1% high and 3% (34 cases); dielectric constant κ 3% low and 37% (76 cases); Tauc gap 13% low and 23% (31 cases, and 1 with no value). Over amorphous materials of all sorts, they were 1% high and 2% for 50 bond lengths, and 1% high and 13% for 53 coordination numbers. No formation energy or thermal conductivity was compared. Those cases had ε∞ from VASP's finite field at one k-point, so the index and κ with our DFT code's ε∞ haven't been compared with measurements.", "properties": {"density": {"bar": "met", "least_change_taken_as_resolved": "12%"}, "Young's modulus": {"bar": "missed, with an error in a change of 21% (23% among films), against a bar of 11% and 64% for predicting no change", "least_change_taken_as_resolved": "26%"}, "refractive index": {"bar": "missed, with an error in a change of 4.1% among films, against a bar of 3.5% and 19% for predicting no change", "least_change_taken_as_resolved": "7%"}, "dielectric constant κ": {"bar": "missed, with an error in a change of 37% (45% among films), against a bar of 15% and 90% for predicting no change", "least_change_taken_as_resolved": "57%"}, "mean bond length": {"bar": "missed, with an error in a change of 2.7% among films, against a bar of 2% and 22% for predicting no change", "least_change_taken_as_resolved": "4%"}, "mean coordination number": {"bar": "missed, with an error in a change of 13% (15% among films), against a bar of 10% and 69% for predicting no change", "least_change_taken_as_resolved": "17%"}}}, "atoms_in_the_cell": {"Al": 9, "In": 5, "O": 63, "Sn": 21}, "density_g_per_cm3": 5.858, "youngs_modulus_gpa": 133.6, "mean_coordination": 5.457, "mean_bond_length_angstrom": 2.018, "formation_energy_ev_per_atom": -2.076, "static_dielectric_constant": 12.864, "refractive_index": 2.014, "bulk_modulus_gpa": 109.182, "shear_modulus_gpa": 51.541, "electronic_dielectric_constant": 3.9, "hse06_gap_between_levels_at_gamma_ev": 2.678, "failures": [], "structure_from_the_learned_potential": {"cubic_cell_side_angstrom": 10.707, "positions_angstrom": {"Al": [[10.343, 10.227, 5.869], [3.212, 0.381, 5.232], [5.007, 1.204, 7.515], [7.7, 3.469, 0.859], [6.118, 8.432, 1.649], [1.348, 4.619, 6.606], [0.724, 9.557, 3.465], [5.067, 5.222, 4.149], [7.465, 5.977, 2.032]], "In": [[5.539, 0.865, 0.069], [4.017, 9.014, 8.736], [6.807, 3.891, 7.203], [3.525, 2.852, 2.459], [0.598, 3.542, 0.503]], "O": [[7.05, 2.272, 10.224], [7.904, 5.368, 8.264], [0.339, 9.049, 7.116], [2.104, 8.416, 9.973], [5.439, 4.731, 8.69], [5.461, 4.925, 5.91], [2.706, 1.526, 4.014], [4.511, 6.926, 4.91], [4.485, 8.702, 2.468], [6.563, 8.752, 5.848], [10.24, 8.345, 10.12], [6.308, 1.912, 6.585], [10.673, 5.415, 0.209], [1.551, 7.939, 4.012], [8.658, 7.756, 6.679], [8.639, 10.415, 6.536], [4.06, 9.999, 10.582], [1.359, 9.665, 1.851], [1.399, 10.211, 5.102], [4.96, 0.243, 4.573], [7.127, 5.135, 0.343], [9.792, 2.854, 3.488], [3.608, 9.377, 5.753], [8.011, 6.368, 3.943], [6.773, 8.839, 3.343], [2.937, 7.646, 7.608], [5.41, 7.349, 8.113], [4.35, 3.908, 0.735], [0.613, 6.193, 8.255], [3.397, 1.361, 6.726], [0.035, 0.537, 3.158], [8.281, 10.311, 9.116], [4.748, 1.231, 1.955], [3.07, 5.666, 10.081], [10.595, 5.673, 3.114], [10.418, 1.321, 5.72], [6.631, 9.822, 0.675], [7.286, 2.058, 1.982], [8.559, 2.501, 7.901], [5.274, 7.27, 0.311], [9.213, 0.132, 0.776], [7.82, 0.899, 4.19], [2.311, 10.501, 8.424], [8.023, 3.609, 5.421], [0.05, 0.839, 9.086], [2.059, 6.182, 5.804], [1.508, 3.012, 2.213], [4.54, 1.974, 9.057], [10.23, 5.229, 5.987], [5.588, 10.293, 8.062], [5.213, 3.4, 3.708], [3.031, 4.574, 7.544], [3.415, 5.122, 3.158], [9.861, 9.165, 4.424], [7.781, 7.597, 1.347], [2.089, 2.771, 9.888], [5.741, 5.992, 2.615], [1.499, 3.958, 4.884], [2.426, 6.973, 1.468], [7.662, 7.914, 9.25], [8.19, 4.44, 2.352], [0.78, 3.169, 7.431], [9.392, 2.755, 0.42]], "Sn": [[1.924, 8.266, 5.988], [8.41, 1.696, 6.046], [8.155, 8.184, 4.694], [4.127, 5.853, 1.262], [8.832, 1.476, 9.599], [1.791, 1.712, 8.152], [6.49, 6.287, 9.532], [5.065, 8.846, 4.473], [9.034, 1.225, 2.471], [4.202, 6.15, 6.916], [1.66, 5.851, 3.817], [7.343, 9.21, 7.648], [0.855, 2.204, 4.109], [3.763, 3.859, 9.419], [9.507, 6.202, 7.54], [9.199, 4.684, 4.151], [8.439, 9.079, 0.079], [1.265, 6.6, 10.168], [6.02, 1.594, 3.53], [2.97, 8.95, 1.172], [0.639, 9.609, 9.077]]}}, "structure_relaxed_by_dft": {"cubic_cell_side_angstrom": 10.697, "positions_angstrom": {"Al": [[10.336, 10.213, 5.869], [3.204, 0.373, 5.227], [4.999, 1.202, 7.494], [7.684, 3.469, 0.86], [6.111, 8.427, 1.646], [1.346, 4.621, 6.597], [0.734, 9.553, 3.465], [5.068, 5.211, 4.148], [7.458, 5.976, 2.038]], "In": [[5.529, 0.869, 0.061], [4.023, 8.998, 8.726], [6.805, 3.881, 7.199], [3.518, 2.84, 2.459], [0.596, 3.529, 0.497]], "O": [[7.041, 2.278, 10.211], [7.902, 5.36, 8.263], [0.332, 9.031, 7.118], [2.093, 8.404, 9.974], [5.428, 4.735, 8.678], [5.469, 4.915, 5.902], [2.702, 1.512, 4.004], [4.505, 6.916, 4.908], [4.481, 8.686, 2.466], [6.55, 8.747, 5.845], [10.224, 8.336, 10.11], [6.303, 1.901, 6.558], [10.647, 5.404, 0.203], [1.563, 7.941, 4.005], [8.649, 7.75, 6.672], [8.631, 10.403, 6.527], [4.051, 9.996, 10.564], [1.382, 9.689, 1.855], [1.4, 10.201, 5.109], [4.949, 0.232, 4.562], [7.1, 5.131, 0.351], [9.784, 2.854, 3.489], [3.602, 9.362, 5.758], [8.008, 6.368, 3.941], [6.771, 8.833, 3.336], [2.933, 7.627, 7.615], [5.422, 7.348, 8.093], [4.358, 3.896, 0.732], [0.622, 6.188, 8.238], [3.388, 1.362, 6.712], [0.027, 0.535, 3.173], [8.259, 10.314, 9.109], [4.741, 1.216, 1.954], [3.049, 5.642, 10.083], [10.591, 5.675, 3.102], [10.42, 1.319, 5.735], [6.617, 9.817, 0.669], [7.272, 2.059, 1.983], [8.548, 2.506, 7.883], [5.26, 7.269, 0.308], [9.205, 0.12, 0.791], [7.816, 0.883, 4.181], [2.304, 10.484, 8.398], [8.019, 3.607, 5.411], [0.045, 0.842, 9.08], [2.051, 6.177, 5.794], [1.503, 3.022, 2.214], [4.546, 1.978, 9.035], [10.219, 5.233, 5.978], [5.584, 10.289, 8.051], [5.207, 3.39, 3.712], [3.028, 4.566, 7.53], [3.418, 5.11, 3.156], [9.86, 9.143, 4.423], [7.772, 7.591, 1.345], [2.093, 2.753, 9.879], [5.739, 5.994, 2.617], [1.498, 3.958, 4.879], [2.422, 6.956, 1.479], [7.653, 7.915, 9.243], [8.186, 4.436, 2.351], [0.769, 3.182, 7.439], [9.378, 2.751, 0.424]], "Sn": [[1.923, 8.253, 5.993], [8.404, 1.693, 6.03], [8.143, 8.183, 4.693], [4.13, 5.841, 1.265], [8.819, 1.488, 9.579], [1.781, 1.711, 8.135], [6.488, 6.284, 9.52], [5.058, 8.833, 4.47], [9.028, 1.235, 2.467], [4.206, 6.139, 6.911], [1.67, 5.858, 3.801], [7.333, 9.206, 7.642], [0.857, 2.203, 4.113], [3.762, 3.85, 9.408], [9.5, 6.201, 7.534], [9.196, 4.687, 4.144], [8.428, 9.076, 0.078], [1.255, 6.59, 10.159], [6.014, 1.586, 3.528], [2.972, 8.934, 1.166], [0.637, 9.603, 9.071]]}}, "run_times": ["r²SCAN response to a field in our DFT code, 4 runs (98 to 103 atoms): 25 to 35 s each on one H100."]}